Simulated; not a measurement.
{"formula": "CuGa3As2Se2", "space_group": "P-4m2", "property": "point defect", "of": {"defect": "Mg on Ga's site", "site": ["Ga", "2f", 0.5, 0.5, 0.2484]}, "method": {"name": "r²SCAN supercell at one k-point, searched from several starting structures in PBEsol, corrected for its size, and set against HSE06's band edges", "program": "VASP 6.6.1, with our DFT code for the band edges and the permittivity, and pydefect 0.10.1 for the correction", "known_error": "Twenty-four acceptors' levels were 0.26 eV from measured ones on average, and mostly too deep; formation energies were 0.5 eV off for Schottky and Frenkel pairs, nearly all in halides, and a like calculation of neutral oxygen vacancies was 0.8 eV off."}, "notes": ["Only the nearest neighbours are listed, so longer bonds may be left out.", "The remaining notes are on the crystal's structure and ground state.", "r²SCAN puts Cu's and Ag's filled d levels too high, so such a compound's gap is typically 0.6 to 1.1 eV too narrow, and can close."], "values": {"host_band_gap_eV": 0.97, "stable_charges": [0, -1], "transition_levels": [{"charges": "0/-1", "above_valence_band_eV": 0.05, "below_conduction_band_eV": 0.92, "kind": "shallow acceptor"}], "formation_energy_with_fermi_level_at_valence_band_top_eV": {"0": 1.14, "-1": 1.19}, "formation_energy_with_fermi_level_in_mid_gap_eV": 0.7, "growth_for_these_energies": {"favours_the_defect": "most", "chemical_potentials_from_elements_at_0_K_eV": {"Mg": -2.24, "Ga": -0.9}, "in_equilibrium_with": ["the phases into which the crystal would decompose, in its place", "elemental Cu", "solid GaAs from the Materials Project", "solid CuAs₁₀ (structure by analogy)", "solid MgSe from the Materials Project"]}}, "structure": {"cell": {"a": 3.976, "c": 11.282}, "sites": [["Cu", "1a", 0, 0, 0], ["Ga", "1d", 0, 0, 0.5], ["Ga", "2f", 0.5, 0.5, 0.2484], ["As", "2g", 0, 0.5, 0.3737], ["Se", "2g", 0, 0.5, 0.8801]], "relaxed_in": "r²SCAN", "starting_structure": "a calculated one, made by putting other elements into a structure from the Materials Project or the Crystallography Open Database and relaxing it with the learned potential PET-OMat"}, "ground_state": {"method": "r²SCAN", "program": "our DFT code", "energy_above_hull_meV_per_atom": 9, "magnetic_order": "none"}, "notes_on_the_results": {"notes": ["Charges from +1 to −1 were calculated, in a supercell of 64 atoms whose images lie 11.2 Å apart. There, at one mean-value k-point, away from Γ, VASP relaxed seven defect structures with PBEsol, and then, with r²SCAN, the best at each charge that the defect held. A relaxation stops, often at its first step in the second functional, once it is predicted to gain under 4 meV more in the first or 8 meV in the second, and that gain is counted. One that runs out of steps may have up to 50 meV left. The size correction (after Kumagai and Oba) uses a static permittivity of 11.5 to 12.3 by axis, from our DFT code's perturbation theory with r²SCAN. That functional gives this crystal a direct gap of only 0.30 eV, so the permittivity is a rough one, from a coarse k-mesh that avoids the points of high symmetry. Of two sites it is on the one that is lowest at a charge of −1, by 0.52 eV in PBEsol. Its other charges were started only there, and on another site its levels may differ.", "Aligned by the mean electrostatic potential, HSE06's valence-band top lies 0.48 eV below r²SCAN's, and its conduction-band bottom 0.21 eV above r²SCAN's, whose gap is 0.29 eV with the supercell's settings. Unless it is said below, a deep level stays put while those edges move, so its depth changes by that edge's shift.", "The level (0/−1) is shallow: no deeper state of its hole was found by a search that began in PBEsol, and a hydrogen-like model with a calculated band mass of 0.53 free-electron masses binds it by roughly 0.05 eV.", "At a charge of −1, it has 2 Se at 2.52 Å and 2 As at 2.57 Å, where Ga had 2 As at 2.44 Å and 2 Se at 2.46 Å, and lies 0.3 Å off the site.", "These energies put the crystal 9 meV per atom above its competing phases of other formulas, which is within the functional's error, so it is taken as level with them, which narrows the chemical potentials' range or fixes them."]}, "run_times": {"this_property": ["Our DFT code, r²SCAN single point (8 atoms, 50 k-points): 9 s on 4 vCPUs (AMD EPYC).", "Our DFT code, HSE06 single point with band energies, 2 runs (8 atoms, 147 k-points): 71 s (bands at 2 k-points) and 2.4 min (bands at 5 k-points) on 16 vCPUs (AMD EPYC).", "Our DFT code, HSE06 single point (8 atoms, 147 k-points): 47 s on 16 vCPUs (AMD EPYC).", "Our DFT code, r²SCAN single point with band energies (8 atoms, 150 k-points, bands at 4 k-points): 14 s on 4 vCPUs (AMD EPYC).", "Our DFT code, r²SCAN DFPT permittivity and Born charges with their ground state (8 atoms, 50 k-points): 4.5 min on 4 vCPUs (AMD EPYC).", "Our DFT code, r²SCAN DFPT Γ-point phonons with their ground state (8 atoms, 50 k-points): 24 min on 4 vCPUs (AMD EPYC).", "pydefect, finite-size charge corrections, 6 runs: 2 s each on 4 vCPUs (AMD EPYC), summing to 12 s.", "Its runs, timed or not, include those on the perfect crystal, and any on an element, but not those behind its hull of competing phases."]}}